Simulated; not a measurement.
{"formula": "Mg6HfO8", "space_group": "Fm-3m", "property": "band gap", "method": {"name": "HSE06, without phonons or spin–orbit coupling, but for the values that name the coupling", "program": "dft"}, "notes": ["HSE06's band edges were sought on its k-mesh, at points where the ground state's bands lie at or near their edges, and where its own levels pointed to a narrower gap. So a place that symmetry doesn't fix is usually taken from those bands, and is only rough.", "The change that spin–orbit coupling makes to the gap is from HSE06 made self-consistent with it.", "Coordinates of k are in the reciprocal axes of the conventional cell."], "structure": {"cell": {"a": 8.563}, "sites": [["Mg", "24d", 0, 0.25, 0.25], ["Hf", "4a", 0, 0, 0], ["O", "8c", 0.25, 0.25, 0.25], ["O", "24e", 0.2393, 0, 0]], "relaxed_in": "r²SCAN", "starting_structure": "a guess, made by putting other elements into a structure that a learned potential had relaxed, and scaling its cell"}, "values": {"band_gap_eV": 6.19, "gap_type": "indirect", "valence_top_at": "near k = (0.33, 0.33, 0)", "conduction_bottom_at": "Γ", "least_direct_gap_eV": 6.23, "least_direct_gap_at": "Γ", "band_gap_with_spin_orbit_eV": 6.14, "gap_type_with_spin_orbit": "indirect, but nearly direct", "least_direct_gap_with_spin_orbit_eV": 6.17}, "ground_state": {"method": "r²SCAN", "program": "dft", "energy_above_hull_meV_per_atom": 120, "band_gap_eV": 5.29, "band_gap_with_spin_orbit_eV": 5.25, "magnetic_order": "none"}, "notes_on_the_results": {"on_the_method": {"known_error": "In our tests on 19 crystals other than halides to which it gave over 6 eV, HSE06 missed the measured gap, mostly an edge of absorption, by 0.65 eV on average, and was usually too narrow."}}, "run_times": {"this_property": ["HSE06 single point with band energies, 2 runs (15 atoms, 3×3×3 k-mesh): 14 s (bands at 4 k-points) and 14 s (bands at 2 k-points) on 16 vCPUs (AMD EPYC).", "HSE06+SOC single point with band energies (15 atoms, 3×3×3 k-mesh, bands at 2 k-points): 73 s on 16 vCPUs (AMD EPYC).", "Together these used 27 vCPU-minutes."]}}